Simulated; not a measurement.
{"formula": "V2W3Cr2", "space_group": "R-3m", "property": "plasma frequency and Fermi velocity", "method": {"name": "r²SCAN", "program": "The DFT code and BoltzTraP2 26.3.1", "known_error": "In our tests on 28 metals, its plasma frequencies missed the measured ones by 13% in the median and were mostly too high, most of all in the magnets Fe and FeSn, at 1.7 and 2.6 times the measured."}, "notes": ["BoltzTraP2 interpolated the bands from 4296 irreducible k-points. The sums over the Fermi surface are at 300 K, without spin–orbit coupling. The plasma frequency is Drude's, unscreened. All electrons are taken to have one mean free path λ, which isn't calculated. Correlations that make electrons heavier are left out.", "These are the figures of the magnetic order that is given, and can change much with that order.", "The remaining notes are on the crystal's structure and ground state.", "r²SCAN puts the magnetic metals Cr, Fe and Co too low in energy beside many of their compounds, so one that has been made can seem unstable, most of all where that element is among its competing phases."], "caution": "The crystal's structure or ground state is in some doubt; see the notes after the results.", "structure": {"cell": {"a": 4.274, "c": 18.554}, "sites": [["V", "6c", 0, 0, 0.4251], ["W", "3a", 0, 0, 0], ["W", "6c", 0, 0, 0.1435], ["Cr", "6c", 0, 0, 0.2868]], "relaxed_in": "r²SCAN", "starting_structure": "a calculated one from the Alexandria database"}, "values": {"plasma_frequency_eV": 5.25, "rms_fermi_velocity_1e5_m_per_s": 6.01, "resistivity_times_mean_free_path_1e-16_ohm_m2": 11.4, "lowest_plasma_frequency_eV": 4.76, "highest_plasma_frequency_eV": 5.47, "resistivity_times_mean_free_path_along_best_axis_1e-16_ohm_m2": 10.5, "resistivity_times_mean_free_path_along_worst_axis_1e-16_ohm_m2": 13.7, "spin_polarisation_of_current_percent": 25}, "ground_state": {"method": "r²SCAN", "program": "dft", "energy_above_hull_meV_per_atom": 94, "magnetic_order": "ferrimagnetic", "kind_of_order_is_decided_in_this_method": false}, "notes_on_the_results": {"notes": ["The plasma frequency is 5.47 eV in the ab plane and 4.76 along c, with a root mean square of 5.25.", "The resistivity times λ is 10.5 × 10⁻¹⁶ Ω m² in the ab plane and 13.7 along c, with a harmonic mean of 11.4.", "The mean plasma frequency is 3.21 eV for the spin of the positive moments and 4.15 eV for the spin of the negative moments, which add in squares. In these sums the two spins have 0.18 and 0.23 states per eV and atom, with root-mean-square velocities of 5.50 and 6.39 × 10⁵ m/s. With one relaxation time, the current's spin polarisation is 25%, in favour of the spin of the negative moments.", "The remaining notes are on the crystal's structure and ground state.", "DFT often gives a metal weak moments that the real one lacks, so this one's may not be real."]}, "run_times": {"this_property": ["r²SCAN single point with band energies, 14 runs (7 atoms, 1,350 k-points, spin-polarised): from 17 s (bands at 98 k-points) to 33 s (bands at 859 k-points) on 16 vCPUs (AMD EPYC), summing to 6.1 min.", "BoltzTraP2, band interpolation and Boltzmann transport, 4 runs (7 atoms, 10 bands): from 9 s (98 irreducible k-points) to 23 s (1,500 irreducible k-points) on 4 vCPUs (AMD EPYC), summing to 59 s.", "BoltzTraP2, band interpolation and Boltzmann transport (7 atoms, 10 bands, 4,296 irreducible k-points): 1.7 min on 32 vCPUs (AMD EPYC).", "Together these used 2.6 vCPU-hours."]}}